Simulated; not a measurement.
{"formula": "Ni9Ga2Ge", "space_group": "P4/mmm", "property": "electric field gradients and quadrupole couplings", "method": {"name": "r²SCAN", "program": "our DFT code", "known_error": "In our tests on 74 crystals, none a known magnet or with a U, 83 quadrupole couplings lay typically 10% from the measured ones, but small ones can be far off, and in four salts with nearly degenerate d orbitals Fe's Mössbauer splittings were mostly 1.6 to 3 times too large."}, "notes": ["The gradients are for atoms at rest. Vzz is the tensor's principal value of largest size. A coupling is the size of eQVzz/h, for the isotope's tabulated quadrupole moment Q (Stone, IAEA, INDC(NDS)-0833, 2021). A site's number counts its element's sites in the structure's order.", "The gradient at Ni1, Ni2, Ni3 and Ni4 is less sure than the known error says. In our repeats of gradients over 0.3 × 10²¹ V/m² that passed our other checks, our DFT code's and VASP's sizes differed by over a quarter at 17 of 48 sites of Ni and 12 of 44 of Ir, against 4% of all others.", "The gradients are those of the magnetic state, whose order, uneven filling of the orbitals or slight distortion can give a site a gradient or an asymmetry that the structure's symmetry forbids. Where it makes a site's atoms differ, the largest is given. An NQR line leaves out the hyperfine field of that order, which would split it."], "caution": "Some of these results are doubtful; see the notes after them.", "values": {"sites": {"Ni1": {"Vzz_1e21_V_per_m2": -4.07, "asymmetry": 0.0, "isotope": "61Ni", "quadrupole_coupling_size_MHz": 15.9, "highest_NQR_line_MHz": 7.97}, "Ni2": {"Vzz_1e21_V_per_m2": -1.53, "asymmetry": 0.18, "isotope": "61Ni", "quadrupole_coupling_size_MHz": 5.99, "highest_NQR_line_MHz": 3.01}, "Ni3": {"Vzz_1e21_V_per_m2": -1.83, "asymmetry": 0.0, "isotope": "61Ni", "quadrupole_coupling_size_MHz": 7.16, "highest_NQR_line_MHz": 3.58}, "Ni4": {"Vzz_1e21_V_per_m2": -3.05, "asymmetry": 0.11, "isotope": "61Ni", "quadrupole_coupling_size_MHz": 12.0, "highest_NQR_line_MHz": 5.99}, "Ga": {"Vzz_1e21_V_per_m2": -0.03}, "Ge": {"Vzz_1e21_V_per_m2": 0.26, "asymmetry": 0.0, "isotope": "73Ge", "quadrupole_coupling_size_MHz": 1.25, "highest_NQR_line_MHz": 0.208}}}, "structure": {"cell": {"a": 3.536, "c": 10.618}, "sites": [["Ni", "1a", 0, 0, 0], ["Ni", "2e", 0, 0.5, 0.5], ["Ni", "2g", 0, 0, 0.3325], ["Ni", "4i", 0, 0.5, 0.1658], ["Ga", "2h", 0.5, 0.5, 0.3339], ["Ge", "1c", 0.5, 0.5, 0]], "relaxed_in": "r²SCAN", "starting_structure": "a calculated one from the Alexandria database"}, "ground_state": {"method": "r²SCAN", "program": "our DFT code", "energy_above_hull_meV_per_atom": 0, "magnetic_order": "ferromagnetic"}, "notes_on_the_results": {"notes": ["At Ga, a coarser mesh of k-points changes the gradient by 72%.", "By Löwdin's projections, Ga's p orbital along the axis of Vzz holds 0.88 electrons, and the two across it 0.87 each on average. These counts move charge from anions to cations, so they compare only between sites with like neighbours, and to about 0.03 electron. In our tests an imbalance of under 0.2 electron followed the gradient poorly.", "At Ni1, Ni2, Ni3, Ni4 and Ge, a coarser mesh of k-points may change the gradient by up to a quarter, or by 0.04 × 10²¹ V/m² where it is small.", "At Ga the asymmetry comes out as 0.00, with Vzz along c, and 69Ga's coupling and highest NQR line as 0.139 and 0.07 MHz. Only Vzz is given as a value, and it shows only that the gradient is near zero, since in a metal so small a one may be mostly the k-mesh's noise.", "The remaining notes are on the crystal's structure and ground state.", "DFT often gives a metal weak moments that the real one lacks, so this one's may not be real."]}, "run_times": {"this_property": ["Our DFT code, r²SCAN single point with electric field gradients, 2 runs (12 atoms, spin-polarised): 32 s (726 k-points) and 55 s (1,352 k-points) on 16 vCPUs (AMD EPYC).", "Our DFT code, r²SCAN single point (12 atoms, 726 k-points, spin-polarised): 40 s on 16 vCPUs (AMD EPYC).", "Together these used 34 vCPU-minutes."]}}